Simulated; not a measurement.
{"formula": "NiB4O7", "space_group": "Cmcm", "property": "band gap", "method": {"name": "HSE06, without phonons or spin–orbit coupling", "program": "dft", "known_error": "In our tests on 44 magnetic insulators of 3d metals, HSE06 missed the measured gap, mostly an edge of absorption, by 0.7 eV on average, and was usually too wide."}, "notes": ["Whether the gap is direct is judged in the zone of the magnetic cell, which is twice as large as the crystal's primitive cell and folds its bands.", "Excitations within a partly filled d shell can absorb light far below this gap.", "The remaining notes are on the crystal's structure and ground state.", "r²SCAN+U can choose the wrong magnetic order, or give one to a crystal that really has none."], "caution": "The crystal's structure or ground state is in some doubt; see the notes after the results.", "values": {"band_gap_eV": 4.95, "gap_type": "indirect, but nearly direct", "least_direct_gap_eV": 4.97, "sizes_of_the_largest_moments_within_atomic_spheres_μB": {"Ni": 1.72}}, "structure": {"cell": {"a": 10.855, "b": 6.361, "c": 5.181}, "sites": [["Ni", "4c", 0, 0.243, 0.25], ["B", "8e", 0.2017, 0, 0], ["B", "8g", 0.1159, 0.6846, 0.25], ["O", "4c", 0, 0.5675, 0.25], ["O", "8g", 0.2221, 0.5227, 0.25], ["O", "16h", 0.1266, 0.1859, 0.5229]], "relaxed_in": "r²SCAN+U (U = 2.4 eV on Ni)", "starting_structure": "a calculated one from the Materials Project"}, "ground_state": {"method": "r²SCAN+U", "program": "dft", "energy_above_hull_meV_per_atom": 5, "band_gap_eV": 3.62, "magnetic_order": "antiferromagnetic"}, "notes_on_the_results": {"notes": ["The remaining notes are on the crystal's structure and ground state.", "The crystal lies 5 meV per atom above another structure of this formula, one from OQMD in space group P6_522."]}, "run_times": {"this_property": ["HSE06 single point with band energies (48 atoms, 18 k-points, bands at 2 k-points, spin-polarised): 14 min on 16 vCPUs (Intel Xeon)."]}}